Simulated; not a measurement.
{"formula": "MgGa", "space_group": "Pmma", "property": "Bader charges", "method": {"name": "r²SCAN, with Bader's analysis of the density", "program": "our DFT code", "known_error": "In our tests on over 100 crystals, our DFT code's and VASP's mean charges of an element differed by 0.01 e in the median, and by about 0.3 e at most, in perchlorates, where our DFT code's match a calculation with all the electrons."}, "notes": ["A Bader charge is not an oxidation state: in a salt it's usually smaller, and in an alloy it also counts how the atoms share the space.", "Our own script averages the atoms' charges, and gives any maximum of the density on a bond between two like atoms of a non-metal or metalloid to those atoms.", "Electrons between the atoms, as in an electride, count as an atom's unless the density has a maximum there."], "caution": "The crystal's structure or ground state is in some doubt; see the notes after the results.", "values": {"mean_charges_e": {"Mg": 1.52, "Ga": -1.52}, "mean_basin_volumes_Å3": {"Mg": 6.7, "Ga": 30.4}}, "structure": {"cell": {"a": 4.896, "b": 3.069, "c": 4.945}, "sites": [["Mg", "2e", 0.25, 0, 0.197], ["Ga", "2f", 0.25, 0.5, 0.6906]], "relaxed_in": "r²SCAN", "starting_structure": "a calculated one from the Materials Project"}, "ground_state": {"method": "r²SCAN", "program": "our DFT code", "energy_above_hull_meV_per_atom": 58, "magnetic_order": "none"}, "notes_on_the_results": {"notes": ["The remaining notes are on the crystal's structure and ground state.", "The crystal lies 58 meV per atom above another structure of this formula, one built by analogy with a form of CaGa, in space group Cmcm.", "Another structure of this formula, one from the Materials Project in space group I4_1/a, lies 50 meV per atom below the crystal."]}, "run_times": {"this_property": ["Our DFT code, r²SCAN single point with Bader charges (4 atoms, 2,800 k-points): 27 s on 4 vCPUs (Intel Xeon)."]}}